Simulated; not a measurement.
{"formula": "Ba3SbN", "space_group": "P6_3/mmc", "property": "Seebeck coefficient against doping and temperature", "of": {"carriers": "electrons"}, "method": {"name": "Boltzmann equation at a constant relaxation time, on HSE06's bands with spin–orbit coupling, as our own script fitted them to its levels and r²SCAN's", "program": "The DFT code and BoltzTraP2 26.3.1", "known_error": "In our tests on 16 doped crystals with gaps under 1 eV in r²SCAN, it missed 66 measured coefficients by 20 μV/K in the median, and nine in ten by under 70."}, "notes": ["BoltzTraP2 interpolated the bands from 42 k-points that symmetry leaves distinct, and misses further points near the edges by about 1 meV.", "Each mass is that of one parabolic band with as many electrons and the same conductivity or Seebeck coefficient.", "The values without an axis are for grains of all orientations side by side.", "While one sign of carrier conducts, the coefficient depends on how the relaxation time changes with energy, and not on its length. The second set of values has scattering in proportion to the density of states, which in doped crystals missed measurements by more, nearly always falling short, and sometimes had the wrong sign.", "Doping only moves the Fermi level in the static crystal's bands, which is crude at 10²¹ per cm³. Phonon drag and polarons are left out, and whether the crystal can be so doped or so heated isn't calculated.", "The remaining notes are on the crystal's structure and ground state.", "Without spin–orbit coupling, a narrow gap in r²SCAN+rVV10 of a compound of Sb, Te, Hg or Tl can be too wide as well as too narrow."], "caution": "The crystal's structure or ground state is in some doubt; see the notes after the results.", "structure": {"cell": {"a": 7.529, "c": 6.627}, "sites": [["Ba", "6h", 0.8396, 0.6792, 0.25], ["Sb", "2c", "1/3", "2/3", 0.25], ["N", "2a", 0, 0, 0]], "relaxed_in": "r²SCAN+rVV10", "starting_structure": "a calculated one from the Materials Project"}, "values": {"net_doping_per_cm3": [1e+18, 1e+19, 1e+20, 1e+21], "seebeck_coefficient_microvolt_per_K": {"300 K": [-433, -246, -97, -45], "600 K": [-547, -352, -176, -87], "900 K": [-626, -430, -245, -122]}, "seebeck_coefficient_with_scattering_by_density_of_states_microvolt_per_K": {"300 K": [-339, -161, -48, 2], "600 K": [-457, -264, -98, -3], "900 K": [-525, -329, -146, -20]}, "seebeck_coefficient_by_axis_microvolt_per_K": {"a": {"300 K": [-431, -244, -95, -40], "600 K": [-542, -347, -170, -78], "900 K": [-617, -420, -235, -113]}, "c": {"300 K": [-448, -260, -113, -62], "600 K": [-582, -387, -214, -116], "900 K": [-677, -481, -296, -154]}}, "conductivity_over_relaxation_time_1e18_per_ohm_m_s": {"300 K": [0.07, 0.68, 5.8, 33], "600 K": [0.057, 0.56, 5.1, 33], "900 K": [0.047, 0.46, 4.3, 31]}, "conductivity_over_relaxation_time_by_axis_1e18_per_ohm_m_s": {"a": {"300 K": [0.094, 0.91, 7.7, 39], "600 K": [0.075, 0.74, 6.6, 38], "900 K": [0.059, 0.59, 5.4, 36]}, "c": {"300 K": [0.022, 0.21, 2.1, 22], "600 K": [0.021, 0.21, 2.1, 22], "900 K": [0.021, 0.21, 2.1, 22]}}, "undoped_seebeck_coefficient_microvolt_per_K": {"900 K": 50}, "undoped_seebeck_coefficient_with_scattering_by_density_of_states_microvolt_per_K": {"900 K": 402}, "undoped_seebeck_coefficient_by_axis_microvolt_per_K": {"a": {"900 K": -70}, "c": {"900 K": 388}}, "undoped_conductivity_over_relaxation_time_1e18_per_ohm_m_s": {"900 K": 0.0014}, "undoped_conductivity_over_relaxation_time_by_axis_1e18_per_ohm_m_s": {"a": {"900 K": 0.0016}, "c": {"900 K": 0.0011}}, "undoped_carriers_of_each_sign_per_cm3": {"900 K": 1.4e+16}, "fermi_level_above_the_conduction_band_bottom_eV": {"300 K": [-0.06, 0.01, 0.11, 0.34], "600 K": [-0.19, -0.07, 0.08, 0.32], "900 K": [-0.35, -0.17, 0.02, 0.29]}, "conductivity_mass_in_electron_masses": {"300 K": [0.4, 0.42, 0.48, 0.85], "600 K": [0.49, 0.5, 0.55, 0.86], "900 K": [0.6, 0.61, 0.65, 0.9]}, "seebeck_mass_in_electron_masses": {"300 K": [0.62, 0.66, 0.75, 1.5], "600 K": [0.76, 0.77, 0.83, 1.5], "900 K": [0.93, 0.94, 1.0, 1.5]}, "highest_power_factor_over_relaxation_time_1e10_W_per_m_K2_s": {"300 K": 6.6, "600 K": 25, "900 K": 47}, "doping_at_that_power_factor_per_cm3": {"300 K": 1e+21, "600 K": 1e+21, "900 K": 1e+21}, "seebeck_coefficient_at_that_power_factor_microvolt_per_K": {"300 K": -45, "600 K": -87, "900 K": -122}, "with_a_coefficient_of_at_least_100_microvolt_per_K": {"highest_power_factor_over_relaxation_time_1e10_W_per_m_K2_s": {"300 K": 5.8, "600 K": 19}, "doping_at_that_power_factor_per_cm3": {"300 K": 6e+19, "600 K": 5e+20}, "seebeck_coefficient_at_that_power_factor_microvolt_per_K": {"300 K": -129, "600 K": -101}}, "gap_of_these_bands_eV": 1.3}, "ground_state": {"method": "r²SCAN+rVV10", "program": "dft", "energy_above_hull_meV_per_atom": 0, "magnetic_order": "none"}, "notes_on_the_results": {"notes": ["The bands are r²SCAN's, corrected by a fit to HSE06's own levels at 36 k-points. Near the edges the fit misses a point that is left out of it by about 3 meV, on average.", "The bands have a gap of 1.30 eV, against a gap of 0.98 eV in r²SCAN with spin–orbit coupling.", "Within 0.3 eV of their bottom, the conduction bands have minima at Γ (one valley), at Γ (one valley, 0.03 eV higher) and at Γ (one valley, shared by 2 bands, 0.27 eV higher).", "The undoped values hang on the gap, and the coefficient above all on the assumption that electrons and holes have the same relaxation time. At 900 K they hold only for a perfect crystal, since a real one's defects can outnumber so few carriers. At 300 and 600 K the gap is too wide for the sums to give them.", "The highest power factor is sought among the dopings of 10¹⁷ to 10²¹ per cm³ that give the coefficient the carriers' own sign, and leave the Fermi level within 0.5 eV of the gap. At 300, 600 and 900 K it is still rising at one of those limits. At 300 and 600 K its coefficient is under 100 μV/K in size, so the carriers' own conduction of heat would leave a poor thermoelectric.", "The remaining notes are on the crystal's structure and ground state.", "Learned potentials relaxed some other structures of this formula and put them higher, and DFT didn't calculate them, so one may still be lower."]}, "run_times": {"this_property": ["r²SCAN single point, 2 runs (10 atoms): 8 s (36 k-points) and 11 s (150 k-points) on 4 vCPUs.", "r²SCAN single point with band energies, 2 runs (10 atoms, 36 k-points): 10 s (bands at 3 k-points) and 16 s (bands at 40 k-points) on 4 vCPUs (AMD EPYC).", "r²SCAN+SOC single point with band energies, 3 runs (10 atoms, 36 k-points): from 12 s (bands at 20 k-points) to 20 s (bands at 29 k-points) on 16 vCPUs (AMD EPYC), summing to 45 s.", "r²SCAN+SOC single point with band energies (10 atoms, 36 k-points, bands at 6 k-points): 23 s on 4 vCPUs (AMD EPYC).", "Gaussian-process model of a hybrid's correction to the bands, 3 runs: 1 s each on 4 vCPUs (Intel Xeon), summing to 3 s.", "HSE06+SOC single point with band energies, 2 runs (10 atoms, 3×3×3 k-mesh, light settings): 2.7 min (bands at 12 k-points) and 3.5 min (bands at 18 k-points) on 16 vCPUs (AMD EPYC).", "BoltzTraP2, band interpolation and Boltzmann transport (10 atoms, 13 bands, 42 irreducible k-points): 3 s on 4 vCPUs (Intel Xeon).", "BoltzTraP2, band interpolation and search for valleys (10 atoms, 13 bands, 42 irreducible k-points): 2 s on 4 vCPUs (Intel Xeon).", "Together these used 2.0 vCPU-hours."]}}